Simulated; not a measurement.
{"formula": "GaS", "space_group": "C2/m", "property": "refractive index and optical absorption", "method": {"name": "r²SCAN+rVV10 by independent particles, moved to HSE06's gap, without excitons, local fields, phonons or spin–orbit coupling", "program": "dft", "known_error": "In our tests on 54 crystals with direct gaps over 1.2 eV, it missed the refractive index measured below the gap by 3% on average, while Abbe numbers were about a quarter too high, and absorption near the edge was often only half the measured."}, "notes": ["Local fields would lower the index and the absorption most for light polarised perpendicular to its layers. In our tests on four layered semiconductors, that index less the one within the layers was 0.2 to 0.6 too high, so a large birefringence may be half the real one, and a small one many times too small or of the wrong sign.", "The onsets share the error of HSE06's gap. In our tests on 150 semiconductors to which it gave 1 to 4 eV, HSE06 missed the measured gap by 0.3 eV on average, and was up to about 1 eV too narrow in ionic ones.", "Coordinates of k are in the reciprocal axes of the conventional cell.", "The remaining notes are on the crystal's structure and ground state.", "The gap in r²SCAN+rVV10 is typically 20 to 30% too narrow, by our tests."], "structure": {"cell": {"a": 16.001, "b": 3.58, "c": 9.395, "beta": 103.98}, "sites": [["Ga", "4i", 0.0686, 0, 0.0905], ["Ga", "4i", 0.2503, 0, 0.7007], ["Ga", "4i", 0.3631, 0, 0.5715], ["S", "4i", 0.0473, 0, 0.3321], ["S", "4i", 0.3448, 0, 0.3185], ["S", "4i", 0.3417, 0, 0.936]], "relaxed_in": "r²SCAN+rVV10", "starting_structure": "a calculated one from the Alexandria database"}, "values": {"refractive_index_at_long_wavelengths": 2.5, "electronic_permittivity": 6.26, "refractive_index_at_589_nm": 2.65, "refractive_index_at_589_nm_by_polarisation": {"at 34° from c": 2.62, "along b": 2.62, "at 48° from a": 2.71}, "birefringence_at_long_wavelengths": 0.086, "birefringence_at_589_nm": 0.086, "abbe_number": 13, "onset_of_direct_absorption_at_1_per_μm_eV": 2.9, "onset_above_band_gap_eV": 0.16, "onset_of_direct_absorption_at_10_per_μm_eV": 3.74, "direct_absorption_at_589_nm_per_μm": 0, "efficiency_of_an_ideal_solar_cell_0.5_μm_thick_by_direct_absorption_percent": 5.5}, "measured": ["Measured on GaS (hexagonal, P63/mmc): electronic permittivity 6.7 (in the basal plane).", "Measured on GaS (hexagonal, P63/mmc): electronic permittivity 5.3 (along c).", "Measured on GaS (P63/mmc): refractive index 2.715 (at 633 nm).", "Measured on GaS (beta, hexagonal layered, P63/mmc): refractive index 2.65 (single crystal, at 1000 nm, in the basal plane, 300 K, optical transmission and reflection).", "Measured on GaS (beta, hexagonal layered, P63/mmc): refractive index 2.79 (single crystal, at 570 nm, in the basal plane, 300 K, optical transmission and reflection)."], "ground_state": {"method": "r²SCAN+rVV10", "program": "dft", "energy_above_hull_meV_per_atom": 36, "magnetic_order": "none"}, "notes_on_the_results": {"notes": ["Every transition is moved up by 0.53 eV, which makes the least direct gap 2.77 eV, as in HSE06. The band gap in HSE06 is 2.74 eV, and without phonons nothing is absorbed between the two.", "The transition across r²SCAN+rVV10's least direct gap, at the zone-boundary point k = (1, 0, −0.5), is allowed: its Kane energy 2|p|²/m is 1.56 eV, as a mean over polarisations.", "Some polarisation reaches 1 per μm at 2.78 eV, and at 3.60 eV all of them do, a spread of 0.82 eV. The first polarisation lies at 18° from a and the last along b, 90° apart.", "Up to 10 eV, the mean ε₂, smoothed, has peaks of 8.6 at 4.9 eV and 13 at 6.7 eV.", "Sunlight (AM1.5G) offers 3.6 mA/cm² above the band gap of 2.74 eV, of which a film 500 nm thick on a mirror, with no reflection at its front, absorbs 2.5. With only the radiative loss of a perfect absorber with that gap, a film's efficiency would be 5.5%.", "The remaining notes are on the crystal's structure and ground state.", "The crystal lies 36 meV per atom above another structure of this formula, a measured one (COD 9008966) in space group P6_3/mmc."]}, "run_times": {"this_property": ["HSE06 single point with band energies (12 atoms, 60 k-points, bands at 5 k-points): 33 s on 16 vCPUs (AMD EPYC).", "r²SCAN+rVV10 single point with independent-particle optics, 2 runs (12 atoms, 60 k-points): 27 s (1 k-point for the optics, 21 empty bands) and 8.6 min (50 empty bands) on 4 vCPUs (AMD EPYC).", "Together these used 45 vCPU-minutes."]}}